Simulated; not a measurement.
{"molecule": "AsH(vinyl)", "what": "The cross section and rate for the ionisation of hydrido(vinyl)arsenic by electrons, with its polarisability, in the gas", "formula": "C2H4As", "ligands": {"vinyl": "vinyl"}, "about": "Each species is calculated as one molecule in vacuum, in its lowest form found. Molecules are chosen to fill series, and some have never been made.", "series": ["The ions of MH(vinyl), in the gas", "The ions of AsHX, in the gas", "The ions of AsHₙ(vinyl), in the gas", "The ions of AsH₂₋ₙ(vinyl)ₙ, in the gas"], "method": {"structure": "The lowest form found of the neutral, a doublet, from starts that the learned potential OrbMol-v2 proposed. It was relaxed in ωB97X-D3(BJ), in PySCF.", "cross_section": "The binary-encounter-Bethe (BEB) model of Kim and Rudd (Phys. Rev. A 50, 3954), a formula with no fitted constant, on the binding and kinetic energies of Hartree–Fock orbitals from PySCF 2.15.1. Those are in def2-TZVP. The level with the largest share (96%) of the orbital that ωB97X-D3(BJ)'s ion lacks is moved to ωB97M-V's vertical ionisation energy, as is any that lies above that, and the others keep Hartree–Fock's energies, which are often too deep. The rates depend strongly on those levels, so they're rougher than the peak. It's the total over all the ions that a collision gives, but leaves out excitation followed by autoionisation. Orbitals of like energies are listed together. Atoms beyond Ne have that basis uncontracted, and SBKJC core potentials, after Huo and Kim (Chem. Phys. Lett. 319, 576). Ionisation from those cores is left out.", "on_G₀W₀'s_levels": "The same sum, on ωB97X-D3(BJ)'s orbitals in that basis, with their binding energies from PySCF's G₀W₀ (density-fitted, by analytic continuation), and with no level moved. Each estimates a band of the photoelectron spectrum, without spin–orbit coupling, though beyond about 20 eV a real band often breaks up into satellites. Levels that DFT puts deeper than 40 eV only keep DFT's energies, and are marked so. A level's make-up is Löwdin's, in the free atoms' orbitals. Each spin has levels of its own, which only roughly stand for the ion's multiplets.", "dipole_and_polarisability": "ωB97M-V without its VV10 term, in PySCF, with all electrons in x2c-TZVPPall and diffuse functions. The polarisability is the electronic part alone, from the dipole in small static fields."}, "checks_against_measurements": ["On 13 measured peak cross sections of main-group molecules (etchants, CO2 and halides of Si, Ga, Ge and Sn), BEB on Hartree–Fock's levels is off by a mean of 1.54 Å² (20.6%), and it misses the limits that were set beforehand (20% in values, 50% in their differences, and 85% of those with the right sign). Its mean signed error is -9.8%, and its largest is 3.71 Å². Its differences between related molecules are 38% off, and 10 of the 11 that are clearly not zero have the right sign. On those 13, BEB on G₀W₀'s levels is off by 22.7%, and misses the limits too. On 7 more (alcohols, oxides of nitrogen and C2H2), which are too few to judge, the two are off by 12.5% and 20.6%, or 16.1% and 19.5% with a rough value for SiMe4.", "The rates, and the cross sections away from the peak, aren't checked.", "On 240 measured photoelectron bands up to 20 eV, of 50 small closed-shell molecules with no metal (matched in order), G₀W₀ is off by a mean of 0.24 eV (1.6%) and at most 1.0 eV, which passes the limit of 3% that was set beforehand. On 58 measured first bands of closed shells, many with heavy atoms, G₀W₀ is off by a mean of 0.15 eV (1.3%) and at most 0.5 eV, which passes the limit of 3% that was set beforehand. Radicals' aren't checked.", "On 16 measured polarisabilities (of hydrides, halides, three metallocenes and OsO4), ωB97M-V is off by a mean of 0.31 Å³ (3.6%), which passes the limit of 6% that was set beforehand, as do its trends. It had no case like this one, so this counts as unchecked."], "vertical_ionisation_energy_eV": {"ωB97M-V": 8.13, "PBE0-D3(BJ)": 8.21, "r²SCAN-D4": 8.31, "B2GP-PLYP-D3(BJ)": 8.07, "CCSD(T)": 8.18}, "Hartree–Fock_orbitals_[binding_eV,kinetic_eV,electrons]": [[8.8, 17.7, 1, "moved to the ionisation energy"], [10.3, 17.2, 1], [10.7, 18.4, 1], [11.1, 25.5, 1], [11.8, 23.2, 1], [12.8, 23.3, 2], [15.4, 30.4, 2], [17.3, 27.1, 2], [19.6, 22.1, 1], [20.2, 27.4, 1], [22.3, 26.5, 1], [23.4, 19.9, 1], [28.6, 39.0, 2], [305.9, 435.9, 4]], "BEB_cross_section_Å²": {"10 eV": 0.29, "12 eV": 0.883, "15 eV": 2.2, "20 eV": 4.25, "30 eV": 7.04, "50 eV": 9.0, "70 eV": 9.18, "100 eV": 8.65, "200 eV": 6.55, "500 eV": 3.7, "1000 eV": 2.21}, "its_peak": {"eV": 64, "Å²": 9.21}, "BEB_rate_coefficient_for_Maxwellian_electrons_m³_per_s": {"kT = 2 eV": {"value": 4.7e-16, "with_the_methods'_highest_and_lowest_ionisation_energies": [4.4e-16, 4.8e-16]}, "kT = 3 eV": {"value": 3.1e-15, "with_the_methods'_highest_and_lowest_ionisation_energies": [2.9e-15, 3.1e-15]}, "kT = 5 eV": {"value": 1.7e-14, "with_the_methods'_highest_and_lowest_ionisation_energies": [1.6e-14, 1.7e-14]}, "kT = 10 eV": {"value": 7.4e-14, "with_the_methods'_highest_and_lowest_ionisation_energies": [7.3e-14, 7.5e-14]}}, "on_G₀W₀'s_levels": {"G₀W₀_levels_[binding_eV,kinetic_eV,electrons,make-up]": [[8.3, 18.2, 1, "77% As 4p, 22% C 2p"], [10.2, 18.5, 1, "56% As 4p"], [10.5, 19.3, 1, "54% As 4p"], [10.7, 25.9, 1, "91% C 2p"], [11.3, 24.1, 1, "81% C 2p"], [12.2, 23.5, 2, "36% H 1s, 31% As 4p"], [14.3, 31.5, 2, "58% C 2p, 30% H 1s"], [16.0, 26.9, 2, "60% C 2p, 28% H 1s"], [18.1, 26.2, 1, "34% C 2p, 29% H 1s"], [18.4, 28.9, 1, "33% C 2p, 29% H 1s"], [20.1, 23.2, 1, "33% As 4s, 24% C 2p"], [20.6, 20.5, 1, "43% As 4s, 22% C 2p"], [24.6, 38.8, 2, "64% C 2s"], [280.0, 435.4, 4, "99% C 1s", "DFT's"]], "BEB_cross_section_Å²": {"10 eV": 0.253, "12 eV": 0.919, "15 eV": 2.36, "20 eV": 4.63, "30 eV": 7.7, "50 eV": 9.74, "70 eV": 9.88, "100 eV": 9.28, "200 eV": 7.0, "500 eV": 3.95, "1000 eV": 2.35}, "its_peak": {"eV": 62, "Å²": 9.93}, "BEB_rate_coefficient_for_Maxwellian_electrons_m³_per_s": {"kT = 2 eV": 4.8e-16, "kT = 3 eV": 3.2e-15, "kT = 5 eV": 1.8e-14, "kT = 10 eV": 8.1e-14}, "agreement": "Its first level, at 8.27 eV, is 2% above ωB97M-V's vertical ionisation energy. Its peak is 8% above that on Hartree–Fock's levels, and its rate at kT = 3 eV is 5% above theirs."}, "in_ωB97M-V": {"dipole_moment_D": 0.87, "mean_polarisability_Å³": 9.0}, "atoms_in_ωB97X-D3(BJ)_Å": "As 0.000 0.000 0.000; H -1.336 -0.722 0.087; C 0.830 1.081 -2.485; C -0.139 0.403 -1.855; H 0.766 1.321 -3.541; H 1.718 1.421 -1.960; H -1.016 0.085 -2.409", "run_times": ["ωB97X-D3(BJ) relaxations of a neutral species, with its vibrations, and its single points in four functionals and with spin–orbit coupling, and its ions at that structure, its Hartree–Fock orbitals and its dipole in small fields, in PySCF (7 atoms): 386 s on 4 vCPUs (AMD EPYC).", "ωB97X-D3(BJ) single points of a neutral and its cation, with the neutral's Hartree–Fock orbitals and G0W0 levels, in PySCF (7 atoms): 31 s on 4 vCPUs (AMD EPYC)."]}